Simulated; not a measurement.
{"material": "amorphous SiO₂/largely crystalline HfO₂ with an oxide layer of 50% Al and 50% Ta", "family": "dipole layers between amorphous silica and largely crystalline hafnia", "design": {"dopant": "Ta", "codopant": "Al", "share": 50}, "added_cations_1e14_per_cm2": {"Al": 3.63, "Ta": 3.63}, "method": "Learned potentials made this structure. NEP89 quenched the two films, and PET-MAD relaxed them, and then, with every mass set to 25 u, melted the middle of the stack at 5000 K, held it at 3200 K for 4.5 ps, cooled it to 1400 K in 9 ps and then to 100 K, and relaxed it. r²SCAN at 500 eV (PAW, Γ point, dipole correction) then relaxed it for up to 12 steps, towards 0.12 eV/Å. Atoms tagged 0 stayed where the potentials put them, and those tagged 2 moved as one body. The undoped stacks' and crystalline oxides' values were calculated beforehand in the DFT code, with the same PAW files. A threshold shift is the vacuum step of a blank, which is the same stack with a layer of HfO₂, less this stack's.", "check_against_measurements": "This method missed its check: for six elements, differences between mean shifts were 0.32 V off, where 0.25 was allowed and predicting no change gives 0.44. That supports a large change's direction, and not its size. The other quantities are unchecked. Measured with Al alone, in other stacks: +40 mV for each 10¹⁴/cm² (Suarez-Segovia et al., IEEE Electron Device Letters), and +0.12 V for 0.56 nm of its oxide (Zheng et al., IEEE Transactions on Electron Devices, 2022).", "limits": "There is no silicon channel, gate metal or fixed charge, and the layer was put at the interface by hand. The potentials have no explicit long-range electrostatics. PET-MAD's energies favour large dipoles more than r²SCAN's do, so it probably exaggerates differences between layers. The slab's free faces can set its gap. The melt's height is fixed by an assumed volume for each oxide, which the added thickness mostly repeats.", "note": "This is one small glass. Its step scatters from glass to glass by 0.6 to 1.2 V, depending on the layer, so only the mean of many is a prediction. A state's shares are as the DFT code divides it among the atoms, and another division would give other shares.", "zero_of_the_shifts": "The blank only adds HfO₂ to HfO₂, which should shift nothing, yet its vacuum step lies 0.26 ± 0.05 V from that of the stack with no layer, for an unknown cause. So the zero of these shifts is unsure by about that much, and those from the blank were mostly more negative than the measured ones.", "threshold_shift_of_all_cells_V": {"mean": 0.101, "standard_error": 0.066, "cells": 125, "mean_from_the_stack_with_no_layer": 0.368}, "r2SCAN": {"vacuum_step_hafnia_less_silica_eV": -1.408, "slab_gap_eV": 4.148, "highest_filled_state_shares": {"O": 0.95, "Si": 0.0, "Hf": 0.04, "Ta": 0.0, "Al": 0.0}, "lowest_empty_state_shares": {"O": 0.37, "Si": 0.02, "Hf": 0.05, "Ta": 0.56, "Al": 0.01}, "threshold_shift_V": 0.012, "largest_force_left_eV_per_angstrom": 0.103, "dopants": {"Al": {"effective_coordination_number": 3.92, "oxygen_bond_angstrom": 1.742, "share_of_its_oxygens_on_Si": 0.38, "share_of_its_oxygens_on_Hf": 0.56}, "Ta": {"effective_coordination_number": 4.8, "oxygen_bond_angstrom": 1.931, "share_of_its_oxygens_on_Si": 0.6, "share_of_its_oxygens_on_Hf": 0.3}}, "Si_O_Si_bridges": 39, "oxygens_on_one_Si": 18, "O_O_bonds": 0}, "structure_from_the_learned_potentials": {"cell_angstrom": [10.5, 10.5, 29.0], "elements": "O O Si O Si O O O O O Si Si O O O O O O O Si O O Si O O O O O Si O O O O Si O Si O Si O O Si O O O Si O O O Si O Si Si Si Si Si O O O O O O O O O Si Si Si Si O Si O Si O O O Hf O O O O O O O Hf Hf O O O O O Hf Hf O O O O O O Hf Hf O O Hf O Hf O O Hf Hf O Hf Hf O O Hf O Hf O O Hf O O O O O O Hf O Hf O O Hf O O O Hf O Hf Hf O O Hf Hf O O O O O O Ta Ta Ta O O O Al Al O O O O Al O Ta O O Al O", "tags": "111011001000011111000100110010101011101010011011010000000011000001111111212212121112222111212211112111111221122112221222212122221122111211222112111111111111111111111111", "positions_angstrom": [[4.569, 6.425, 9.828], [10.225, 4.616, 9.544], [1.316, 0.714, 9.414], [2.556, 7.418, 8.756], [1.868, 9.494, 13.964], [8.439, 3.961, 12.304], [2.048, 0.667, 7.929], [3.734, 3.728, 5.995], [1.327, 9.636, 9.863], [0.396, 8.59, 7.711], [4.088, 7.032, 8.405], [5.14, 9.681, 6.876], [4.251, 5.845, 7.318], [3.963, 1.948, 12.666], [1.454, 2.201, 13.378], [6.261, 5.282, 12.275], [0.264, 7.24, 9.97], [2.666, 6.534, 11.675], [7.866, 5.01, 7.606], [4.957, 4.532, 6.68], [5.914, 10.472, 8.078], [8.342, 10.42, 9.039], [1.022, 4.642, 8.569], [4.654, 8.32, 7.616], [8.6, 8.878, 14.849], [8.553, 9.239, 12.265], [7.579, 8.41, 7.907], [7.849, 2.363, 8.346], [8.766, 1.82, 15.291], [9.134, 9.117, 5.834], [10.353, 1.722, 15.765], [1.551, 3.405, 7.657], [7.047, 4.259, 9.992], [1.189, 8.236, 9.059], [10.239, 7.305, 13.306], [10.112, 5.893, 10.585], [6.461, 8.172, 13.214], [7.139, 3.821, 8.426], [2.292, 4.984, 9.502], [9.204, 5.132, 5.463], [3.349, 5.585, 10.563], [6.347, 9.361, 5.801], [3.873, 10.435, 6.203], [2.166, 7.895, 13.905], [9.557, 8.759, 13.463], [7.524, 7.031, 5.72], [9.463, 7.47, 18.382], [10.369, 1.442, 9.237], [2.306, 0.413, 6.345], [2.044, 1.464, 10.719], [7.704, 5.474, 6.058], [7.001, 9.549, 8.901], [0.225, 5.644, 5.851], [2.143, 3.384, 6.115], [7.676, 8.526, 6.281], [5.615, 3.677, 7.896], [6.231, 4.824, 5.651], [2.024, 1.841, 5.612], [6.604, 9.017, 10.423], [8.266, 1.644, 10.911], [0.423, 7.21, 5.395], [0.58, 5.734, 7.444], [1.295, 9.807, 5.679], [1.266, 4.502, 5.286], [0.193, 8.676, 6.12], [6.927, 9.229, 12.023], [7.608, 4.929, 11.353], [8.731, 1.426, 9.408], [8.552, 6.185, 10.94], [5.279, 1.136, 13.371], [8.648, 1.378, 13.772], [2.395, 1.385, 12.324], [9.177, 6.952, 21.879], [0.267, 9.772, 13.799], [7.428, 9.705, 23.653], [5.68, 8.416, 23.273], [4.019, 0.042, 20.123], [2.182, 4.432, 21.689], [7.649, 8.451, 19.837], [3.932, 2.022, 23.712], [9.006, 2.391, 18.214], [9.739, 10.172, 17.772], [4.975, 0.701, 14.876], [9.184, 3.173, 23.277], [0.429, 0.588, 22.179], [5.686, 4.424, 21.692], [0.433, 2.022, 23.706], [3.225, 8.759, 17.999], [1.17, 3.329, 17.1], [2.396, 10.082, 15.356], [9.178, 8.417, 23.272], [9.492, 9.266, 19.591], [3.925, 9.706, 23.647], [7.429, 7.264, 23.7], [3.755, 3.245, 19.345], [0.434, 0.395, 19.946], [4.976, 8.608, 15.775], [7.422, 0.418, 19.909], [7.429, 5.833, 22.173], [0.419, 1.667, 18.033], [5.52, 7.827, 18.823], [6.905, 6.318, 15.48], [5.822, 9.6, 19.607], [3.44, 5.091, 13.632], [2.258, 9.897, 19.445], [3.927, 7.266, 23.699], [3.929, 4.462, 23.645], [2.107, 4.301, 19.548], [7.158, 1.609, 18.253], [0.425, 9.707, 23.644], [3.928, 5.835, 22.173], [3.984, 10.243, 16.502], [7.462, 5.624, 20.095], [7.434, 2.02, 23.714], [3.93, 0.588, 22.185], [0.431, 4.463, 23.64], [3.896, 6.791, 18.109], [5.683, 9.675, 21.694], [2.18, 6.955, 21.875], [5.684, 3.17, 23.28], [2.182, 1.702, 21.891], [3.682, 6.005, 16.37], [5.679, 6.948, 21.883], [3.958, 5.714, 19.979], [2.177, 9.678, 21.689], [9.182, 4.427, 21.69], [2.182, 3.174, 23.275], [5.683, 1.699, 21.898], [7.425, 6.912, 18.514], [7.2, 3.058, 19.818], [9.18, 1.703, 21.893], [7.431, 0.585, 22.186], [0.502, 3.072, 19.573], [8.197, 3.297, 15.531], [5.59, 0.213, 17.889], [2.178, 8.418, 23.268], [0.868, 8.363, 19.696], [5.502, 4.194, 19.5], [0.429, 5.837, 22.167], [7.434, 4.461, 23.648], [9.174, 9.678, 21.693], [8.996, 4.063, 19.522], [6.883, 4.461, 16.383], [0.43, 7.267, 23.695], [8.352, 5.056, 17.806], [7.921, 0.78, 16.273], [6.053, 0.048, 12.454], [7.413, 8.53, 16.941], [3.072, 3.089, 15.428], [1.264, 3.116, 15.169], [6.627, 8.06, 15.14], [4.957, 4.102, 12.867], [5.994, 3.076, 17.582], [1.014, 4.883, 14.566], [2.246, 0.684, 17.885], [8.025, 2.302, 12.459], [8.669, 9.667, 16.486], [6.236, 2.487, 13.026], [5.434, 4.204, 14.863], [0.173, 5.533, 20.056], [5.766, 5.559, 17.961], [0.5, 6.83, 18.928], [2.552, 10.317, 12.732], [1.465, 6.251, 13.187], [1.949, 6.024, 18.367], [4.029, 4.267, 11.233], [3.801, 4.694, 15.338], [0.436, 5.363, 11.875]]}, "structure_after_r2SCAN": {"cell_angstrom": [10.5, 10.5, 29.0], "elements": "O O Si O Si O O O O O Si Si O O O O O O O Si O O Si O O O O O Si O O O O Si O Si O Si O O Si O O O Si O O O Si O Si Si Si Si Si O O O O O O O O O Si Si Si Si O Si O Si O O O Hf O O O O O O O Hf Hf O O O O O Hf Hf O O O O O O Hf Hf O O Hf O Hf O O Hf Hf O Hf Hf O O Hf O Hf O O Hf O O O O O O Hf O Hf O O Hf O O O Hf O Hf Hf O O Hf Hf O O O O O O Ta Ta Ta O O O Al Al O O O O Al O Ta O O Al O", "tags": "111011001000011111000100110010101011101010011011010000000011000001111111212212121112222111212211112111111221122112221222212122221122111211222112111111111111111111111111", "positions_angstrom": [[4.595, 6.438, 9.811], [10.229, 4.606, 9.543], [1.318, 0.713, 9.394], [2.556, 7.418, 8.756], [1.926, 9.53, 13.796], [8.494, 4.037, 12.254], [2.048, 0.667, 7.929], [3.734, 3.728, 5.995], [1.325, 9.643, 9.862], [0.396, 8.59, 7.711], [4.088, 7.032, 8.405], [5.14, 9.681, 6.876], [4.251, 5.845, 7.318], [4.074, 1.964, 12.506], [1.61, 2.263, 13.309], [6.279, 5.331, 12.184], [0.288, 7.241, 9.979], [2.705, 6.531, 11.625], [7.866, 5.01, 7.606], [4.957, 4.532, 6.68], [5.914, 10.472, 8.078], [8.337, 10.415, 9.064], [1.022, 4.642, 8.569], [4.654, 8.32, 7.616], [8.662, 8.924, 14.659], [8.602, 9.225, 12.09], [7.579, 8.41, 7.907], [7.849, 2.363, 8.346], [8.937, 1.894, 15.108], [9.134, 9.117, 5.834], [10.507, 1.801, 15.642], [1.551, 3.405, 7.657], [7.059, 4.265, 9.98], [1.189, 8.236, 9.059], [10.288, 7.32, 13.2], [10.131, 5.893, 10.574], [6.489, 8.191, 13.102], [7.139, 3.821, 8.426], [2.292, 4.994, 9.483], [9.204, 5.132, 5.463], [3.378, 5.578, 10.514], [6.347, 9.361, 5.801], [3.873, 10.435, 6.203], [2.22, 7.933, 13.786], [9.617, 8.783, 13.289], [7.524, 7.031, 5.72], [9.514, 7.514, 18.043], [10.376, 1.433, 9.189], [2.306, 0.413, 6.345], [2.071, 1.514, 10.645], [7.704, 5.474, 6.058], [7.001, 9.549, 8.901], [0.225, 5.644, 5.851], [2.143, 3.384, 6.115], [7.676, 8.526, 6.281], [5.615, 3.677, 7.896], [6.231, 4.824, 5.651], [2.024, 1.841, 5.612], [6.566, 8.957, 10.363], [8.309, 1.694, 10.863], [0.423, 7.21, 5.395], [0.58, 5.734, 7.444], [1.295, 9.807, 5.679], [1.266, 4.502, 5.286], [0.193, 8.676, 6.12], [6.972, 9.216, 11.919], [7.635, 4.978, 11.306], [8.747, 1.428, 9.375], [8.572, 6.23, 10.891], [5.379, 1.154, 13.225], [8.86, 1.41, 13.603], [2.488, 1.422, 12.222], [9.25, 6.966, 21.562], [0.333, 9.807, 13.562], [7.5, 9.718, 23.336], [5.753, 8.43, 22.956], [4.097, 0.034, 19.819], [2.254, 4.446, 21.373], [7.71, 8.427, 19.576], [4.004, 2.036, 23.395], [9.099, 2.431, 17.95], [9.847, 10.217, 17.511], [5.044, 0.728, 14.718], [9.256, 3.187, 22.96], [0.501, 0.602, 21.862], [5.758, 4.438, 21.376], [0.506, 2.036, 23.389], [3.268, 8.78, 17.753], [1.348, 3.396, 17.073], [2.418, 10.152, 15.179], [9.251, 8.43, 22.955], [9.526, 9.271, 19.304], [3.997, 9.72, 23.33], [7.501, 7.278, 23.383], [3.816, 3.264, 19.027], [0.497, 0.403, 19.671], [4.991, 8.654, 15.637], [7.549, 0.397, 19.596], [7.502, 5.847, 21.856], [0.488, 1.671, 17.896], [5.59, 7.851, 18.525], [6.991, 6.423, 15.421], [5.913, 9.612, 19.308], [3.486, 5.003, 13.473], [2.324, 9.881, 19.19], [3.999, 7.28, 23.382], [4.002, 4.475, 23.328], [2.137, 4.294, 19.14], [7.239, 1.643, 17.986], [0.497, 9.721, 23.327], [4.0, 5.849, 21.856], [4.002, 10.326, 16.341], [7.526, 5.641, 19.786], [7.506, 2.034, 23.397], [4.002, 0.602, 21.868], [0.503, 4.477, 23.324], [3.967, 6.826, 17.819], [5.756, 9.688, 21.378], [2.252, 6.968, 21.558], [5.756, 3.184, 22.963], [2.255, 1.716, 21.574], [3.756, 6.104, 16.06], [5.752, 6.962, 21.566], [4.014, 5.727, 19.657], [2.249, 9.692, 21.372], [9.254, 4.441, 21.373], [2.255, 3.188, 22.958], [5.755, 1.713, 21.581], [7.488, 6.927, 18.217], [7.256, 3.062, 19.533], [9.252, 1.717, 21.576], [7.503, 0.599, 21.869], [0.548, 3.058, 19.431], [8.378, 3.381, 15.266], [5.652, 0.283, 17.64], [2.251, 8.432, 22.952], [0.899, 8.368, 19.411], [5.554, 4.209, 19.206], [0.501, 5.851, 21.851], [7.506, 4.474, 23.331], [9.246, 9.692, 21.376], [9.069, 4.082, 19.256], [7.016, 4.487, 16.141], [0.502, 7.281, 23.378], [8.456, 5.08, 17.538], [8.038, 0.865, 16.037], [6.148, 0.07, 12.322], [7.449, 8.715, 16.762], [3.223, 3.105, 15.387], [1.418, 3.16, 15.097], [6.653, 8.147, 15.024], [5.018, 4.07, 12.71], [6.098, 3.107, 17.285], [1.122, 4.926, 14.554], [2.335, 0.711, 17.656], [8.124, 2.37, 12.388], [8.76, 9.745, 16.248], [6.346, 2.492, 12.924], [5.543, 4.249, 14.678], [0.226, 5.553, 19.707], [5.827, 5.567, 17.678], [0.546, 6.859, 18.592], [2.657, 10.348, 12.588], [1.514, 6.269, 13.124], [2.01, 6.085, 18.042], [4.082, 4.238, 11.094], [3.925, 4.708, 15.172], [0.469, 5.345, 11.852]]}, "run_times": ["melt and quench of 2 cells with the learned potential PET-MAD, 64 runs (168 atoms): 2,241 to 5,120 s each on 4 vCPUs (AMD EPYC, Intel Xeon).", "r²SCAN relaxation, 128 runs (168 atoms): 85 to 1,260 s each on 16 vCPUs (AMD EPYC, Intel Xeon).", "HSE06 single point, 3 runs (168 atoms): 426 to 1,190 s each on 16 vCPUs (AMD EPYC, Intel Xeon)."]}